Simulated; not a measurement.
{"molecule": "Ru(PF3)5", "what": "The cross section and rate for the ionisation of pentakis(trifluorophosphine)ruthenium by electrons, with its polarisability, in the gas", "formula": "F15P5Ru", "ligands": {"PF3": "trifluorophosphine"}, "about": "Each species is calculated as one molecule in vacuum, in its lowest form found. Molecules are chosen to fill series, and some have never been made.", "series": ["The ions of Ru(CO)₅₋ₙ(PF3)ₙ, in the gas", "The ions of Ru(PF3)ₙ, in the gas"], "method": {"structure": "The lowest form found of the neutral, a singlet, from starts that the learned potential OrbMol-v2 proposed. It was relaxed in ωB97X-D3(BJ), in PySCF.", "cross_section": "The binary-encounter-Bethe (BEB) model of Kim and Rudd (Phys. Rev. A 50, 3954), a formula with no fitted constant, on the binding and kinetic energies of Hartree–Fock orbitals from PySCF 2.15.1. Those are in def2-TZVP. The level with the largest share (98%) of the orbital that ωB97X-D3(BJ)'s ion lacks is moved to ωB97M-V's vertical ionisation energy, as is any that lies above that, and the others keep Hartree–Fock's energies, which are often too deep. The rates depend strongly on those levels, so they're rougher than the peak. It's the total over all the ions that a collision gives, but leaves out excitation followed by autoionisation. Orbitals of like energies are listed together. Atoms beyond Ne have that basis uncontracted, and SBKJC core potentials, after Huo and Kim (Chem. Phys. Lett. 319, 576). Ionisation from those cores is left out.", "on_G₀W₀'s_levels": "The same sum, on ωB97X-D3(BJ)'s orbitals in that basis, with their binding energies from PySCF's G₀W₀ (density-fitted, by analytic continuation), and with no level moved. Each estimates a band of the photoelectron spectrum, without spin–orbit coupling, though beyond about 20 eV a real band often breaks up into satellites. Levels that DFT puts deeper than 40 eV only keep DFT's energies, and are marked so. A level's make-up is Löwdin's, in the free atoms' orbitals.", "dipole_and_polarisability": "ωB97M-V without its VV10 term, in PySCF, with all electrons in x2c-TZVPPall and diffuse functions. The polarisability is the electronic part alone, from the dipole in small static fields."}, "checks_against_measurements": ["On 1 measured peak cross section of a transition metal's compound, BEB on Hartree–Fock's levels is off by 0.30 Å² (2.0%), but that is too few to judge. BEB on G₀W₀'s levels is off by 9.7%.", "The rates, and the cross sections away from the peak, aren't checked.", "On 23 measured first photoelectron bands of transition metals' compounds (mostly closed shells), G₀W₀ is off by a mean of 0.25 eV (2.6%) and at most 0.7 eV, which passes the limit of 5% that was set beforehand. Their deeper levels aren't checked.", "On 16 measured polarisabilities (of hydrides, halides, three metallocenes and OsO4), ωB97M-V is off by a mean of 0.31 Å³ (3.6%), which passes the limit of 6% that was set beforehand, as do its trends. It had no case like this one, so this counts as unchecked."], "vertical_ionisation_energy_eV": {"ωB97M-V": 9.09, "PBE0-D3(BJ)": 9.02, "r²SCAN-D4": 8.86, "B2GP-PLYP-D3(BJ)": 9.38}, "Hartree–Fock_orbitals_[binding_eV,kinetic_eV,electrons]": [[10.1, 48.6, 4, "moved to the ionisation energy"], [13.0, 57.6, 4], [14.3, 47.6, 2], [15.7, 51.6, 6], [17.2, 54.1, 2], [18.8, 90.0, 12], [19.1, 90.0, 10], [19.6, 87.9, 8], [20.3, 81.7, 12], [20.8, 81.6, 8], [21.6, 70.7, 8], [22.2, 74.1, 12], [22.6, 61.0, 2], [22.7, 74.1, 8], [25.8, 63.4, 8], [26.4, 58.8, 2], [45.3, 104.6, 20], [46.8, 92.5, 10], [61.6, 59.4, 6], [88.9, 37.1, 2], [717.5, 1013.4, 30]], "BEB_cross_section_Å²": {"10 eV": 0.229, "12 eV": 0.75, "15 eV": 1.66, "20 eV": 3.9, "30 eV": 11.8, "50 eV": 21.6, "70 eV": 25.8, "100 eV": 27.9, "200 eV": 25.7, "500 eV": 17.0, "1000 eV": 10.9}, "its_peak": {"eV": 114, "Å²": 28.0}, "BEB_rate_coefficient_for_Maxwellian_electrons_m³_per_s": {"kT = 2 eV": {"value": 3.7e-16, "with_the_methods'_highest_and_lowest_ionisation_energies": [3.1e-16, 4.2e-16]}, "kT = 3 eV": {"value": 2.7e-15, "with_the_methods'_highest_and_lowest_ionisation_energies": [2.4e-15, 2.9e-15]}, "kT = 5 eV": {"value": 1.8e-14, "with_the_methods'_highest_and_lowest_ionisation_energies": [1.7e-14, 1.9e-14]}, "kT = 10 eV": {"value": 1.2e-13, "with_the_methods'_highest_and_lowest_ionisation_energies": [1.2e-13, 1.2e-13]}}, "on_G₀W₀'s_levels": {"G₀W₀_levels_[binding_eV,kinetic_eV,electrons,make-up]": [[9.0, 52.8, 4, "41% Ru 4d, 25% P 3p"], [11.1, 60.1, 4, "80% Ru 4d"], [12.8, 56.1, 2, "40% F 2p, 28% P 3s"], [13.6, 60.5, 4, "36% Ru 4d, 36% F 2p"], [14.2, 60.5, 2, "45% F 2p, 23% Ru 4d"], [15.1, 64.7, 2, "53% F 2p, 20% Ru 4d"], [15.9, 92.9, 6, "100% F 2p"], [16.4, 90.8, 16, "98% F 2p"], [16.9, 87.6, 8, "96% F 2p"], [17.5, 81.8, 12, "98% F 2p"], [18.1, 81.5, 8, "98% F 2p"], [18.7, 65.0, 6, "75% F 2p"], [19.4, 74.2, 8, "82% F 2p"], [19.6, 76.0, 4, "83% F 2p"], [19.7, 55.7, 2, "63% F 2p, 25% P 3p"], [19.7, 68.3, 2, "75% F 2p"], [20.1, 74.1, 8, "80% F 2p"], [22.7, 63.1, 6, "57% F 2p, 24% P 3s"], [23.1, 64.6, 2, "58% F 2p, 24% P 3s"], [23.2, 56.9, 2, "48% F 2p, 27% P 3s"], [38.6, 105.3, 20, "88% F 2s"], [40.1, 89.9, 10, "74% F 2s"], [54.4, 59.8, 6, "98% Ru 4p", "DFT's"], [77.9, 37.3, 2, "94% Ru 4s", "DFT's"], [675.5, 1012.8, 30, "100% F 1s", "DFT's"]], "BEB_cross_section_Å²": {"10 eV": 0.231, "12 eV": 0.844, "15 eV": 2.18, "20 eV": 6.29, "30 eV": 16.7, "50 eV": 27.7, "70 eV": 32.3, "100 eV": 34.2, "200 eV": 30.8, "500 eV": 20.1, "1000 eV": 12.7}, "its_peak": {"eV": 106, "Å²": 34.2}, "BEB_rate_coefficient_for_Maxwellian_electrons_m³_per_s": {"kT = 2 eV": 4.5e-16, "kT = 3 eV": 3.6e-15, "kT = 5 eV": 2.6e-14, "kT = 10 eV": 1.6e-13}, "agreement": "Its first level, at 9.03 eV, is 1% below ωB97M-V's vertical ionisation energy without its spin–orbit shift. Its peak is 22% above that on Hartree–Fock's levels, and its rate at kT = 3 eV is 35% above theirs."}, "in_ωB97M-V": {"dipole_moment_D": 0.02, "mean_polarisability_Å³": 22.3}, "atoms_in_ωB97X-D3(BJ)_Å": "Ru 0.000 0.000 0.000; F 3.009 0.745 -1.015; P 1.949 1.049 0.081; F 2.849 0.862 1.335; F 1.971 2.601 0.006; F -2.235 -2.008 -1.275; P -1.951 -1.050 -0.085; F -3.253 -0.203 -0.150; F -2.345 -1.999 1.081; F 0.344 -3.247 -0.081; P 1.042 -1.889 -0.430; F 2.430 -2.167 0.241; F 1.466 -2.259 -1.891; F 0.439 1.872 -2.642; P -0.635 1.308 -1.650; F -1.659 0.767 -2.705; F -1.357 2.667 -1.362; F 0.104 -0.287 3.276; P -0.399 0.590 2.081; F -1.881 0.741 2.565; F 0.154 1.959 2.608", "run_times": ["ωB97X-D3(BJ) relaxations of a neutral species, with its vibrations, and its single points in four functionals and with spin–orbit coupling, and its ions at that structure, its Hartree–Fock orbitals and its dipole in small fields, in PySCF (21 atoms): 17,499 s on 32 vCPUs (Intel Xeon).", "ωB97X-D3(BJ) single points of a neutral and its cation, with the neutral's Hartree–Fock orbitals and G0W0 levels, in PySCF (21 atoms): 3,610 s on 60 vCPUs (AMD EPYC)."]}